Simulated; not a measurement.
{"formula": "Tl2MgNpSe4", "space_group": "P2/m", "property": "magnetic ordering temperature, exchange couplings and magnons", "method": {"name": "r²SCAN+rVV10 fit to collinear orders' energies, with a classical Monte Carlo", "program": "The DFT code and UppASD 6.0.2", "known_error": "Our tests had too few crystals with such spins to give its error."}, "notes": ["The couplings are from the energies of collinear orders, with the relaxed crystal held. 16 runs were made, in cells of up to 32 atoms. The k-meshes have 24 to 48 points.", "The Curie–Weiss temperature is much rougher than an ordering temperature, and can have the wrong sign where couplings compete.", "With the same couplings, quantum spins S would have mean-field and Curie–Weiss temperatures (S + 1)/S times as large as these classical ones.", "The remaining notes are on the crystal's structure and ground state.", "A partly filled 5f shell has several states in r²SCAN, and a calculation can end in one that is up to 0.1 eV per atom above the lowest, with another gap and another ranking of the magnetic orders.", "The ground state's moments on neptunium are the spins alone, without the orbital moments that spin–orbit coupling brings. The real moments on neptunium, and their order, may be quite different, or they may vanish.", "r²SCAN puts the filled 5f levels of neptunium too high and the empty ones too low, so the real gap may be much wider than r²SCAN's.", "r²SCAN+rVV10 can choose the wrong magnetic order, or give one to a crystal that really has none."], "caution": "Some of these results are doubtful; see the notes after them.", "values": {"neel_temperature_K": null}, "structure": {"cell": {"a": 6.928, "b": 4.116, "c": 8.049, "beta": 107.12}, "sites": [["Tl", "1a", 0, 0, 0], ["Tl", "1e", 0.5, 0.5, 0], ["Mg", "1f", 0, 0.5, 0.5], ["Np", "1g", 0.5, 0, 0.5], ["Se", "2m", 0.23, 0, 0.6969], ["Se", "2n", 0.261, 0.5, 0.2942]], "relaxed_in": "r²SCAN+rVV10", "starting_structure": "a calculated one from the Alexandria database"}, "ground_state": {"method": "r²SCAN+rVV10", "program": "dft", "energy_above_hull_meV_per_atom": 19, "magnetic_order": "antiferromagnetic"}, "notes_on_the_results": {"notes": ["The fit is too poor for any of the figures below to be given as a value. Such a misfit comes from couplings of more than two spins, from orbitals that are filled differently in different orders, or from longer couplings than could be fitted.", "They are fitted to E = −Σ J e·e over pairs of unit vectors, so a positive J favours parallel spins. There are 5 couplings, out to 8.2 Å, which take in those of longer bonds. Of the couplings, 4 are too small to tell from none, and taken as none. The fit misses the energies by 1.5 meV per spin, where those energies span 6.4 meV per spin. The spins are Np 3.0 μB, by the orders' net moments. Spin–orbit coupling is left out, and the functional describes the f moments of Np badly, so what follows may be far from the truth.", "The chief couplings in meV, each with the first atom's number of such neighbours and how their spins lie: Np–Np −1.75 (2 at 4.12 Å, opposed).", "All of one atom's couplings add up to: Np +3.49 meV. In such a sum each counts as positive where it favours this order. In the model, parallel spins lie 3.5 meV per spin above this order, with the structure held.", "In the model this order is stable against every small turn, so no spiral, canting or other order lies lower.", "In a classical Monte Carlo (UppASD) it orders at 0.43 K, against 13 K in mean field. Its couplings of over a twentieth of the strongest join the spins only into chains. The Monte Carlo's figure then rests on what little holds the order together, and on the shape of the sample that was simulated, so it isn't given as a value. Whether and where the real crystal orders would also depend on quantum fluctuations and on the anisotropy, which is left out. The Curie–Weiss temperature is −13 K for these classical spins.", "Magnons, by UppASD's linear spin-wave theory without anisotropy: their band is 2.3 meV wide, and long waves travel at 1.5 km/s in the fastest direction. The long waves' speed in the slowest direction couldn't be settled."]}, "run_times": {"this_property": ["r²SCAN+rVV10 single point, 15 runs (spin-polarised): from 73 s to 21 min (both of those: 16 atoms, 48 k-points) on 16 vCPUs, summing to 99 min.", "r²SCAN+rVV10 single point (32 atoms, 24 k-points, spin-polarised): 8.9 min on 32 vCPUs (Intel Xeon).", "UppASD, classical Heisenberg Monte Carlo temperature scan with the model's ground state and spin waves (2 spins and 2 couplings per cell, supercells of some thousands of spins): 20 s on 16 vCPUs (AMD EPYC).", "Together these used 31 vCPU-hours."]}}